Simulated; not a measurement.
{"formula": "Bi3Ga5O12", "space_group": "Ia-3d", "property": "point defect", "of": {"defect": "Ga on Bi's site"}, "method": {"name": "DD-RSH-CAM supercell at one k-point, with the atoms held where r²SCAN left them after a search in PBEsol, and corrected for its size", "program": "VASP 6.6.1, with our DFT code for the band gap and the permittivities, and pydefect 0.10.1 for the correction"}, "notes": ["Charges from 0 to −2 were calculated, in a supercell of 80 atoms whose images lie 10.9 Å apart. There, at one mean-value k-point, away from Γ, VASP relaxed nine defect structures with PBEsol, and then, with r²SCAN, the best at each charge that the defect held. A relaxation stops, often at its first step in the second functional, once it is predicted to gain under 4 meV more in the first or 8 meV in the second, and that gain is counted. One that runs out of steps may have up to 50 meV left. The size correction (after Kumagai and Oba) uses a static permittivity of 54.", "Only the nearest neighbours are listed, so longer bonds may be left out.", "In our tests on nine oxides of Zn, Cd or main-group metals, DD-RSH-CAM's gap was always wider than the measured one, by 0.7 eV on average. So this gap may be too wide, and levels may lie nearer one edge or both than is given.", "The remaining notes are on the crystal's structure and ground state.", "With spin–orbit coupling a gap in r²SCAN is usually too narrow, so it needn't be nearer the real one than the gap without."], "caution": "The crystal's structure or ground state is in some doubt; see the notes after the results.", "values": {"host_band_gap_eV": 5.16, "stable_charges": [0, -2], "further_charges_may_be_stable": true, "transition_levels": [{"charges": "0/-2", "above_valence_band_eV": 3.88, "below_conduction_band_eV": 1.28}]}, "structure": {"cell": {"a": 12.534}, "sites": [["Bi", "24c", 0.125, 0, 0.25], ["Ga", "16a", 0, 0, 0], ["Ga", "24d", 0.375, 0, 0.25], ["O", "96h", 0.0311, 0.0514, 0.6478]], "relaxed_in": "r²SCAN", "starting_structure": "a calculated one from the Alexandria database"}, "ground_state": {"method": "r²SCAN", "program": "our DFT code", "energy_above_hull_meV_per_atom": 25, "magnetic_order": "none"}, "notes_on_the_results": {"notes": ["VASP then ran DD-RSH-CAM on three of the defect's structures and on the perfect cell, with the atoms held. Those are the states that were stable in r²SCAN or might become so, and the hybrid hasn't tested any other charge. The valence-band top is the perfect cell's highest level, moved by r²SCAN's step from its k-point to the true top, and the gap of 5.2 eV is DD-RSH-CAM's by our DFT code. These values leave out spin–orbit coupling, which narrows the ground state's gap by 0.59 eV. DD-RSH-CAM's share of exact exchange falls from 100% at short range to 20% at long range, which is the inverse of the crystal's electronic permittivity, and is half way between at 0.4 Å.", "As the Fermi level rises through the gap, the defect's charge goes from 0 to −2. (0/−2) lies 3.88 eV above the valence-band top and 1.28 eV below the conduction-band bottom. It takes more than one electron at once (negative U), and there the charge −1 lies 0.31 eV higher. No positive state was found to be stable in the gap.", "Counting from the valence-band top, the study from r²SCAN's energies, in HSE06's gap of 4.4 eV, has (0/−2) at 3.22 eV. That puts (0/−2) 1.19 eV below HSE06's conduction-band bottom.", "At a charge of −2, it has 8 O at 2.56 to 2.67 Å and 2 Ga at 3.08 Å, where Bi had 8 O at 2.43 to 2.54 Å and 2 Ga at 3.13 Å. At a charge of 0, it has 6 O at 2.01 to 2.34 Å, where Bi had 8 O at 2.43 to 2.54 Å (of which 2 O are now 3.28 Å away), and lies 0.6 Å off the site.", "No run was made at a positive charge, since the search stops where PBEsol shows no level of the defect's own for more holes, so such a state isn't ruled out.", "The remaining notes are on the crystal's structure and ground state.", "The ground state's band edges weren't searched for again with spin–orbit coupling, so its gap with that may be too wide.", "Without spin–orbit coupling, a wide gap in r²SCAN of an oxide of Bi is typically within about 10% of the measured edge of absorption."], "on_the_method": {"known_error": "This sort of defect wasn't checked systematically, but donors' levels deeper than 0.1 eV were 0.4 eV from measured ones on average, and anion vacancies' 0.2 eV."}}, "run_times": {"this_property": ["Our DFT code, r²SCAN DFPT permittivity and Born charges with their ground state (80 atoms, 3×3×3 k-mesh, further k-points of its own for the field's response): 48 s on 16 vCPUs (AMD EPYC).", "Our DFT code, RPA@r²SCAN dielectric matrix at one q-point with its ground state (80 atoms, 1 k-point, 4,107 empty bands, 100 eV screening cutoff): 4.4 min on 16 vCPUs (AMD EPYC).", "Our DFT code, DD-RSH-CAM single point (80 atoms, 2×2×2 k-mesh): 4.7 min on 32 vCPUs (Intel Xeon).", "Our DFT code, DD-RSH-CAM's screened stand-in single point with band energies (80 atoms, 2×2×2 k-mesh, bands at 2 k-points): 10 min on 32 vCPUs (Intel Xeon).", "Our DFT code, r²SCAN single point (80 atoms, 3×3×3 k-mesh): 11 s on 16 vCPUs (AMD EPYC).", "Our DFT code, HSE06 single point with band energies (80 atoms, 2×2×2 k-mesh, bands at 2 k-points): 6.7 min on 32 vCPUs (Intel Xeon).", "Our DFT code, r²SCAN single point with band energies (80 atoms, 3×3×3 k-mesh, bands at 4 k-points): 14 s on 16 vCPUs (AMD EPYC).", "Our DFT code, r²SCAN DFPT Γ-point phonons, permittivity and Born charges with their ground state (80 atoms, 3×3×3 k-mesh, further k-points of its own for the field's response): 8.0 min on 16 vCPUs (AMD EPYC).", "pydefect, finite-size charge corrections, 10 runs: 2 to 3 s each on 4 vCPUs (AMD EPYC), summing to 24 s.", "Its runs, timed or not, include those on the perfect crystal, and the semilocal search for the defect's structures."]}}